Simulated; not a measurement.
{"film": "amorphous In–Ga–Zn oxide (In:Ga:Zn = 10:1:1)", "defect": "one added H", "method": "Plane-wave PAW DFT in VASP 6.6.1, with the potentials In_d, Ga_d_GW, Zn, O and H, at 450 eV, in a periodic amorphous cell of about 72 metal atoms, made self-consistent at the one k-point (¼, ¼, ¼). Each run begins with a rough one in PBEsol, which in a charged cell gives a BRMIX warning, as it starts from neutral atoms. Every run is a single point at a structure that r²SCAN relaxed in our DFT code, in a cell that a learned potential had quenched. A defect's structure is a minimum from a search about one site. It needn't be the lowest there, nor its charge the stable one. The cell has one defect for about 100 O, and a uniform background cancels any charge. Its O are matched to the perfect film's by the least movement, which also names any vacant site, and a distance from the defect is from the nearest of that site and its H. r²SCAN and LAK are meta-GGAs, and HSE06 is a screened hybrid. A shift is a core electron's binding energy, as XPS sees it, less its element's mean in the perfect cell. An initial-state shift has no hole, and is that of the depth of r²SCAN's 1s level, for the metals too. A shift with the hole comes from the cost in total energy of taking an electron from one atom's O 1s, In 3d, Ga 2p or Zn 2p shell and out of the cell, while the valence electrons relax, without spin, and the atoms and the other core electrons are held. That cost less the 1s level's depth is set against its mean over eight O, or two atoms of that metal, drawn at random from the perfect cell, and the difference is added to the initial-state shift. A defect's cell is aligned with the perfect one on the levels of the half of the atoms that lie furthest from the defect. The atoms described are any hydroxyl's O, the nearest metal to any H on metal and, where electrons are trapped, the nearby metal or pair of metals whose spheres gain most s electrons in r²SCAN. Beside an H, those must also match the metals that hold the electrons in our DFT code. If that leaves no O or no metal, the most changed one is added, which is that within 4 Å whose 1s level the defect moves most, up or down. In, Ga and Zn count as bonded to O within 2.65, 2.35 and 2.5 Å, and to H within 2.45, 2.2 and 2.25, and H to O within 1.3.", "film's_making": "The film is modelled by 7 cubic, periodic and stoichiometric cells of 177 atoms, with no surface and no hydrogen of their own. A learned potential cooled each from a melt, at 30 K/ps from 1,900 to 700 K, at no pressure. Most compositions were cooled more slowly, but those like this one then tend to crystallise. 1 more of this film's cells was dropped for beginning to crystallise. r²SCAN relaxed the cells to zero pressure, though a cube keeps a shear stress of about 1 GPa, and aged them: it put a vacancy (neutral, and +2) or a proton at each O, or a hydride beside each metal atom, relaxed, undid that and relaxed again, and kept any form that was over 0.04 eV lower with no O–O or metal–metal bond. A wider search can still find lower ones. A sputtered or ALD film isn't made so, and its structure may differ.", "known_errors": "An initial-state shift can have the wrong sign beside a defect: in our first 450 or so defects, r²SCAN's hole added 0.4 to 1.0 eV at a hydroxyl, and took 0.3 to 1.0 eV from a metal with trapped electrons, 0.2 ± 0.1 from a hydride's metal and 0.1 ± 0.2 from an O beside a vacancy. Beside a charged defect that was alone, with no free carriers, the shifts would be roughly 0.2 eV higher for each positive charge and lower for each negative one, which can be 100% of them, and that isn't added. The few drawn atoms leave the zero of the shifts with a hole unsure by about 0.04 eV, or 8% of a shift of 0.5 eV. In five defects' cells, a cutoff of 600 eV or four k-points moved r²SCAN's shifts by at most 0.01 eV, or 2% of their mean size. Between gases, such shifts were within about 5% of those of PySCF with all electrons, though each metal had only two or three gases. No larger cell was tried, and no second code has repeated a film.", "lab_check": "Against hydroxyls' measured O 1s shifts in eight crystalline hydroxides and oxyhydroxides, r²SCAN's were 14% (0.16 eV) off on average, mostly too small, which passes our bar of 25%. LAK's and HSE06's were 12% off. In amorphous InGaZnO₄, ZnGa₂O₄ and ZnAl₂O₄, seven separations of O 1s from a metal's line, less the same in that metal's own oxide, were 92% (0.23 eV) off in r²SCAN, which misses that bar, though the sources themselves scatter by 0.1 to 0.3 eV. The shifts of metal–metal bonds in GaSe and InSe had the right sign and were 33% too small, but are too few for a test. No shift at a vacancy or a hydride was checked.", "series": "XPS shifts: added H atoms in amorphous In–Ga–Zn oxide (In:Ga:Zn = 10:1:1)", "cell": {"name": "cell 4, site 123", "atoms_with_no_defect": "In60 Ga6 Zn6 O105", "side_Å": 13.36, "film's_density_g/cm³": 6.57}, "charge": "+1", "hydrogen_is": "a hydroxyl", "atoms_within_4_Å_of_the_defect_or_described_below,_by_their_numbers_in_this_cell,_xyz_in_Å": "H 177: 0.00 0.00 0.00; O 121: 0.26 0.31 0.92; O 173: -0.24 -0.75 -1.43; O 123: -1.77 1.86 -0.45; In 3: -0.70 2.10 1.51; In 41: 2.52 0.40 1.02; In 27: -1.15 -2.49 -0.56; In 18: -1.08 0.80 -2.50; O 99: 2.53 -1.35 -0.18; In 58: -0.11 -1.23 2.61; O 131: 0.06 -2.75 1.13; In 29: 1.74 -1.15 -2.18; O 113: -2.96 -1.37 -0.07; O 137: 2.38 2.47 0.66; O 133: 1.86 -0.24 2.99; In 28: -3.55 0.62 -0.49; O 109: 2.62 0.65 -2.46; O 77: -0.67 0.49 3.59", "atoms": [{"line": "O 1s of atom 121", "is": "a hydroxyl's O", "neighbours_(and_how_many_O_each_metal_has)": "In at 2.12 Å (6 O), In at 2.27 Å (5 O), In at 2.31 Å (6 O); H at 1.002 Å", "from_the_defect_Å": 1.0, "in_the_perfect_film": "In at 2.04 Å (5 O), In at 2.14 Å (5 O), In at 2.17 Å (6 O)", "moved_from_there_Å": 0.04, "initial-state_shift_in_r²SCAN_eV": 1.02, "of_which_the_change_from_the_perfect_film_eV": 1.5, "shift_with_the_hole_eV": {"r²SCAN": 1.66, "LAK": 1.78, "HSE06": 1.69}}, {"line": "In 3d of atom 3", "is": "the most changed metal within 4 Å", "neighbours": "O at 2.06, 2.12, 2.21, 2.24, 2.24 and 2.63 Å; nearest metal In at 3.23 Å", "from_the_defect_Å": 2.68, "in_the_perfect_film": "O at 2.04, 2.08, 2.23, 2.27 and 2.30 Å; nearest metal In at 3.26 Å", "moved_from_there_Å": 0.08, "initial-state_shift_in_r²SCAN_eV": 0.38, "of_which_the_change_from_the_perfect_film_eV": 0.35, "shift_with_the_hole_eV": {"r²SCAN": 0.37, "LAK": 0.4, "HSE06": 0.39}}], "other_atoms_within_4_Å": {"columns": "the atom (and its neighbours), its distance from the defect in Å, its initial-state shift in r²SCAN, and the change in that from the perfect film, in eV", "rows": ["O 173 (In3) 1.64 0.57 0.55", "O 123 (In4) 2.60 0.23 0.08", "In 41 (5 O) 2.75 0.20 0.26", "In 27 (5 O) 2.80 0.32 0.21", "In 18 (5 O) 2.84 0.54 0.19", "O 99 (In3) 2.87 0.21 0.13", "In 58 (6 O) 2.88 0.12 0.30", "O 131 (In4) 2.97 0.57 0.12", "In 29 (5 O) 3.02 -0.12 0.14", "O 113 (In3Ga) 3.26 -0.18 0.04", "O 137 (In2Ga) 3.49 0.24 0.13", "O 133 (In4) 3.53 -0.08 0.27", "In 28 (5 O) 3.64 -0.17 0.03", "O 109 (In2Zn) 3.65 -0.41 0.06", "O 77 (In4, was In3) 3.68 -0.05 0.30"]}, "initial-state_shifts_in_r²SCAN_of_the_cell's_104_O_other_than_a_hydroxyl's": {"mean_change_from_the_perfect_film_of_the_9_within_4_Å_eV": 0.19, "greatest_eV": {"here": 0.86, "at_the_same_sites_in_the_perfect_film": 0.85}, "number_over_+0.8_eV": {"here": 1, "at_the_same_sites_in_the_perfect_film": 1}}, "rough_addition_to_the_shifts_beside_the_defect_if_it_were_alone,_with_no_background_or_free_carriers,_as_a_point_charge_in_the_film's_calculated_static_permittivity_eV": 0.17, "mean_seconds_for_one_hole_on_16_vCPUs,_with_the_last_two_starting_from_r²SCAN's_orbitals": {"the start in PBEsol": 196, "r²SCAN": 323, "LAK": 396, "HSE06": 2091}, "run_times": ["r²SCAN ground state, with core levels and field gradients, in VASP, 2 runs (177 to 178 atoms): 537 to 661 s each on 16 vCPUs (Intel Xeon).", "single points with a core hole in r²SCAN, then LAK, then HSE06, in VASP, 2 runs (178 atoms): 2,280 to 3,738 s each on 16 vCPUs (Intel Xeon).", "LAK ground state, with core levels and field gradients, in VASP (178 atoms): 707 s on 16 vCPUs (Intel Xeon).", "HSE06 ground state, with core levels and field gradients, in VASP (178 atoms): 3,223 s on 16 vCPUs (Intel Xeon)."]}